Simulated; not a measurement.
{"formula": "TiO2", "space_group": "P4_2/mnm", "property": "infrared spectrum", "method": {"name": "r²SCAN, from the harmonic vibrations at Γ and the Born charges", "program": "dft", "known_error": "In our tests of r²SCAN on 200 measured infrared and Raman lines of 41 crystals, half of the frequencies were within 1.6% and nine in ten within 7%, soft ones worst, but no intensity was compared with a measurement."}, "notes": ["By symmetry, the optical modes are A1g + B1g + B2g + Eg, seen in Raman spectra alone; A2u + 3Eu, seen in infrared spectra alone; and A2g + 2B1u, seen in neither.", "The lines are at their harmonic, transverse frequencies. Stability away from Γ wasn't calculated. Intensities are areas, averaged over directions and for a mole of the formula as it's written. A relative one has the largest as 100, and is null where symmetry forbids the line. Brackets give the direction of the field that is absorbed. Only the main shares of the kinetic energy are given. A line with no motion named may still stretch bonds.", "The remaining notes are on the crystal's structure and ground state.", "A real form can lie above another if it is made at high pressure or temperature. DFT can also misrank two forms, as r²SCAN puts rutile above anatase, and hcp Co above bcc.", "The gap in r²SCAN is typically 20 to 30% too narrow, by our tests."], "caution": "Some of these results are doubtful; see the notes after them.", "structure": {"cell": {"a": 4.597, "c": 2.953}, "sites": [["Ti", "2a", 0, 0, 0], ["O", "4f", 0.3046, 0.3046, 0]], "relaxed_in": "r²SCAN", "starting_structure": "a measured one from the Crystallography Open Database"}, "values": {"infrared_active_lines": 4, "strongest_line_cm-1": 87, "its_intensity_km_per_mol": 3825, "total_intensity_km_per_mol": 7469, "highest_polar_longitudinal_frequency_cm-1": 793, "lines": [{"frequency_cm-1": 75, "symmetry": "B1u", "relative_intensity": null, "raman_active": false, "kinetic_energy": "Ti 100%"}, {"frequency_cm-1": 82, "symmetry": "A2u (∥ c)", "relative_intensity": 74, "raman_active": false, "kinetic_energy": "O 60%, Ti 40%", "motion": "stretches Ti–O"}, {"frequency_cm-1": 87, "symmetry": "Eu (⊥ c)", "relative_intensity": 100, "raman_active": false, "kinetic_energy": "O 56%, Ti 44%", "motion": "stretches Ti–O"}, {"frequency_cm-1": 147, "symmetry": "B1g", "relative_intensity": null, "raman_active": true, "kinetic_energy": "O 100%"}, {"frequency_cm-1": 376, "symmetry": "Eu (⊥ c)", "relative_intensity": 3, "raman_active": false, "kinetic_energy": "O 54%, Ti 46%"}, {"frequency_cm-1": 390, "symmetry": "B1u", "relative_intensity": null, "raman_active": false, "kinetic_energy": "O 100%"}, {"frequency_cm-1": 435, "symmetry": "A2g", "relative_intensity": null, "raman_active": false, "kinetic_energy": "O 100%"}, {"frequency_cm-1": 456, "symmetry": "Eg", "relative_intensity": null, "raman_active": true, "kinetic_energy": "O 100%"}, {"frequency_cm-1": 492, "symmetry": "Eu (⊥ c)", "relative_intensity": 17, "raman_active": false, "kinetic_energy": "O 50%, Ti 50%"}, {"frequency_cm-1": 600, "symmetry": "A1g", "relative_intensity": null, "raman_active": true, "kinetic_energy": "O 100%", "motion": "stretches Ti–O"}, {"frequency_cm-1": 811, "symmetry": "B2g", "relative_intensity": null, "raman_active": true, "kinetic_energy": "O 100%", "motion": "stretches Ti–O"}]}, "measured": ["The measured highest Raman-active phonon that isn't an LO mode is 826 cm⁻¹, at room temperature, by Raman scattering, on a single crystal (Porto et al., Physical Review, 1967).", "A measured frequency includes anharmonicity, which a harmonic one leaves out, and a mode that the measurement doesn't see can lie higher."], "ground_state": {"method": "r²SCAN", "program": "dft", "energy_above_hull_meV_per_atom": 14, "magnetic_order": "none"}, "notes_on_the_results": {"notes": ["The measured lines, matched by symmetry and order, are as quoted by Amano et al. (arXiv:2210.15873; at 300 K).", "The Born charges, as means over directions and each element's atoms, are 6.60 for Ti and −3.30 for O.", "The polar mode at 82 cm⁻¹ is so soft that a small error in the forces would move it far.", "The remaining notes are on the crystal's structure and ground state.", "The crystal lies 14 meV per atom above another structure of this formula, a measured one (COD 7206075) in space group I4_1/amd."]}, "run_times": {"this_property": ["r²SCAN DFPT Γ-point phonons, permittivity and Born charges with their ground state (6 atoms, 216 k-points, 288-point k-mesh for the field's response in a reduced basis): 2.3 min on 4 vCPUs (Intel Xeon)."]}}